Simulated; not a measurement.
{"formula": "AgSbSO2F6", "space_group": "P2_1/c", "property": "orbital make-up of the electronic states", "method": {"name": "r²SCAN, with Löwdin's projections of the states", "program": "our DFT code", "known_error": "In our tests on 61 crystals, our DFT code and VASP agreed within 0.05 eV on a centre and 1 point on a share nine times in ten, but another choice of orbitals often changes a share by 10 to 60% of itself, and typically moves a centre by 0.1 eV, or by 0.3 for an early metal's d and 0.7 for a metal's p."}, "notes": ["Our DFT code projects the states on free atoms' orbitals, made orthogonal by Löwdin's method, and our own script averages over energy, so counts and shares are approximate.", "A shell's centre is the mean energy of the middle 80% of its filled states, over all its element's atoms, and its marks are the means around their 10% and 90% points. Its count includes its share of the bonds, so a formally empty shell has one too.", "What a shell has below the lowest energy that is counted, as in the 2s bands of N, O and F, is left out, so its count can be short.", "Energies are from the valence-band top, and states are counted down to −12 eV, or −17 for Sb 5s. A shell may have gaps between its marks, so its centre is a mean and needn't be a level. Weight in a distant band can pull a mark far out, and the centre too.", "The shares of the highest filled and the lowest empty state are means over any states that are degenerate with them. Those within 0.3 eV can differ, since a flatter band nearby can outweigh that state.", "The rest of the states lies in shells that aren't named, such as most elements' outer s, or in no orbital, as between the atoms. Most metals' empty p shells aren't projected on, so their neighbours' counts and shares take in part of that weight.", "These states are calculated without spin–orbit coupling, which would split Sb 5p.", "The remaining notes are on the crystal's structure and ground state.", "r²SCAN puts Cu's and Ag's filled d levels too high, so such a compound's gap is typically 1 to 2 eV too narrow, and can close.", "With spin–orbit coupling a gap in r²SCAN is usually too narrow, so it needn't be nearer the real one than the gap without."], "caution": "The crystal's structure or ground state is in some doubt; see the notes after the results.", "values": {"filled_shells": {"Ag 4d": {"electrons_per_atom": 9.9, "centre_eV": -0.33, "lower_mark_eV": -1.4, "upper_mark_eV": -0.1}, "Sb 5s": {"electrons_per_atom": 0.6, "centre_eV": -9.3, "lower_mark_eV": -9.4, "upper_mark_eV": -9.0}, "Sb 5p": {"electrons_per_atom": 0.8, "centre_eV": -6.17, "lower_mark_eV": -6.4, "upper_mark_eV": -4.6}, "S 3p": {"electrons_per_atom": 2.2, "centre_eV": -5.57, "lower_mark_eV": -6.9, "upper_mark_eV": -2.2}, "O 2p": {"electrons_per_atom": 4.7, "centre_eV": -3.89, "lower_mark_eV": -7.1, "upper_mark_eV": -1.5}, "F 2p": {"electrons_per_atom": 5.6, "centre_eV": -4.09, "lower_mark_eV": -6.5, "upper_mark_eV": -3.0}}, "shares_within_0.3_eV_of_the_valence_band_top_percent": {"Ag 4d": 88, "F 2p": 5, "O 2p": 4, "S 3p": 1, "the rest": 2}, "shares_within_0.3_eV_of_the_conduction_band_bottom_percent": {"S 3p": 52, "O 2p": 42, "F 2p": 1, "Sb 5s": 1, "the rest": 3}, "shares_of_the_highest_filled_state_percent": {"Ag 4d": 84, "O 2p": 12, "F 2p": 3, "the rest": 1}, "shares_of_the_lowest_empty_state_percent": {"S 3p": 52, "O 2p": 42, "F 2p": 1, "Sb 5s": 1, "the rest": 3}}, "structure": {"cell": {"a": 7.535, "b": 8.099, "c": 13.231, "beta": 123.58}, "sites": [["Ag", "4e", 0.2068, 0.2426, 0.4666], ["Sb", "4e", 0.132, 0.7407, 0.3742], ["S", "4e", 0.5019, 0.575, 0.7259], ["O", "4e", 0.3639, 0.0459, 0.6449], ["O", "4e", 0.4174, 0.0707, 0.1508], ["F", "4e", 0.0789, 0.6925, 0.4958], ["F", "4e", 0.0698, 0.5344, 0.881], ["F", "4e", 0.1588, 0.2008, 0.2479], ["F", "4e", 0.1745, 0.714, 0.7481], ["F", "4e", 0.2005, 0.5146, 0.3747], ["F", "4e", 0.4245, 0.7188, 0.9928]], "relaxed_in": "r²SCAN", "starting_structure": "a calculated one from the Materials Project"}, "ground_state": {"method": "r²SCAN", "program": "our DFT code", "energy_above_hull_meV_per_atom": 1, "magnetic_order": "none"}, "notes_on_the_results": {"notes": ["The remaining notes are on the crystal's structure and ground state.", "The ground state's band edges weren't searched for again with spin–orbit coupling, so its gap with that may be too wide."]}, "run_times": {"this_property": ["Our DFT code, r²SCAN single point with density of states (44 atoms, 36 k-points, 280-point k-mesh for the density of states): 97 s on 16 vCPUs (AMD EPYC)."]}}